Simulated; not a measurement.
{"material": "Ti(0001) on CoSi(110) (FeSi structure)", "family": "metal films on ceramics with which they would react", "design": {"metal": "Ti(0001)", "substrate": "CoSi(110)"}, "interface": "Ti(0001) on CoSi(110) (FeSi structure)", "metal_structure": "hcp", "model": "A clean film on a clean face, at 0 K. It is strained to a common cell with at least six of its atoms to a layer, and never to a smaller one or a multiple of that, even where the two lattices match, so it usually meets the face at many different sites. The work of adhesion is the work to part them, or twice the metal's surface energy if that is less. The contact angle follows from it by the Young–Dupré equation.", "method": "r²SCAN+rVV10 with PAW at 450 eV, in the DFT code. The learned potential PET-MAD searched for the face's reconstruction and the film's placing, and DFT relaxed the lowest that it found, with the ceramic's lower half held and the film's outer layers rigid. There is no dipole correction. Each material's crystal and surface energy, and an insulator's band edges, were calculated once beforehand, and aren't among this design's timed runs.", "check_against_measurements": {"summary": "This method failed its check. On 45 pairs that would react, changes in the work of adhesion were 1.3 J/m² from those of liquid drops, mostly read at second hand, where 0.45 was allowed and predicting none gives 0.94. Under half of the large changes had the right sign. The drops' works were divided by 0.78, for temperature. A real drop lies on the products of its reaction, while this film lies on the unreacted crystal. The angle was not scored, and the height and any barrier are unchecked.", "properties": {}}, "caution": "Some of these results are doubtful; see the notes after them.", "work_of_adhesion_J_per_m2": 4.2, "work_to_part_J_per_m2": 4.2, "work_to_part_before_sides_relax_J_per_m2": 5.17, "work_to_part_by_PET_MAD_J_per_m2": 3.89, "given_back_as_sides_relax_J_per_m2": {"film": 0.84, "ceramic": 0.13}, "contact_angle_degrees": 42, "metal_surface_energy_J_per_m2": 2.4, "ceramic_surface_energy_mean_of_both_faces_J_per_m2": 2.45, "first_layer_above_highest_ceramic_atom_angstrom": 1.48, "first_layer_to_nearest_ceramic_atom": {"Ti–Si": {"least_angstrom": 2.44, "mean_angstrom": 2.57, "film_atoms": 11, "film_atoms_near_the_least": 11, "near_means_within_angstrom": 0.35}, "Ti–Co": {"least_angstrom": 2.35, "mean_angstrom": 2.7, "film_atoms": 11, "film_atoms_near_the_least": 6, "near_means_within_angstrom": 0.35}}, "in_the_top_angstrom_of_a_cell_of_the_bare_face": "2 Si and 1 Co", "area_angstrom2": 81.2, "film_principal_strains": [0.0298, -0.0342], "angle_as_laid_between_film_shortest_in_plane_bond_and_face_shortest_repeat_degrees": 11.4, "k_mesh": [4, 3, 1], "crystals": ["CoSi is indexed in P213, with a = 4.376 Å, as DFT relaxed it. It started from the Crystallography Open Database's entry 1010036, which PET-MAD relaxed first."], "structure_relaxed_by_PET_MAD": {"cell_angstrom": [[-6.188, 4.376, 0.0], [-6.188, -8.751, 0.0], [0.0, 0.0, 28.406]], "elements": ["Si", "Si", "Si", "Co", "Co", "Co", "Si", "Si", "Si", "Co", "Co", "Co", "Co", "Co", "Co", "Co", "Co", "Co", "Si", "Si", "Si", "Si", "Si", "Si", "Si", "Si", "Si", "Co", "Co", "Co", "Si", "Si", "Si", "Co", "Co", "Co", "Co", "Co", "Co", "Co", "Co", "Co", "Si", "Si", "Si", "Si", "Si", "Si", "Si", "Si", "Si", "Co", "Co", "Co", "Si", "Si", "Si", "Co", "Co", "Co", "Co", "Co", "Co", "Co", "Co", "Co", "Si", "Si", "Si", "Si", "Si", "Si", "Ti", "Ti", "Ti", "Ti", "Ti", "Ti", "Ti", "Ti", "Ti", "Ti", "Ti", "Ti", "Ti", "Ti", "Ti", "Ti", "Ti", "Ti", "Ti", "Ti", "Ti", "Ti", "Ti", "Ti", "Ti", "Ti", "Ti", "Ti", "Ti", "Ti", "Ti", "Ti", "Ti", "Ti", "Ti", "Ti", "Ti", "Ti", "Ti", "Ti", "Ti", "Ti", "Ti", "Ti"], "positions_angstrom": [[-9.147, -1.719, 5.5], [-9.147, -6.095, 5.5], [-2.959, -1.719, 5.5], [-8.607, -3.887, 6.094], [-2.418, 0.489, 6.094], [-8.607, 0.489, 6.094], [-6.723, -2.634, 6.042], [-6.723, -7.01, 6.042], [-6.723, 1.741, 6.042], [-6.255, -0.49, 6.728], [-6.255, -4.866, 6.728], [-6.255, 3.885, 6.728], [-10.795, -2.628, 6.892], [-4.607, 1.748, 6.892], [-4.607, -2.628, 6.892], [-8.393, -1.712, 7.656], [-8.393, -6.088, 7.656], [-2.205, -1.712, 7.656], [-4.101, -4.767, 7.426], [-10.289, -4.767, 7.426], [-4.101, -0.392, 7.426], [-7.729, -3.953, 8.167], [-1.541, 0.422, 8.167], [-7.729, 0.422, 8.167], [-6.16, -1.776, 8.536], [-6.16, -6.151, 8.536], [-6.16, 2.6, 8.536], [-11.71, -3.904, 9.136], [-5.522, 0.472, 9.136], [-5.522, -3.904, 9.136], [-9.87, -2.592, 9.112], [-3.682, 1.784, 9.112], [-3.682, -2.592, 9.112], [-9.282, -0.456, 9.768], [-9.282, -4.831, 9.768], [-3.094, -0.456, 9.768], [-7.725, -2.639, 10.02], [-7.721, -7.022, 10.018], [-7.73, 1.725, 10.035], [-5.292, -6.086, 10.66], [-5.312, 2.648, 10.684], [-5.31, -1.707, 10.691], [-7.152, -0.395, 10.702], [-7.145, -4.775, 10.677], [-0.966, -0.419, 10.66], [-10.831, -3.964, 11.25], [-4.669, 0.418, 11.296], [-4.656, -3.959, 11.281], [-9.279, -1.746, 11.621], [-9.334, -6.17, 11.556], [-3.103, -1.77, 11.67], [-8.611, -3.886, 12.143], [-2.458, 0.453, 12.116], [-8.625, 0.484, 12.21], [-6.748, -2.57, 12.341], [-6.678, -7.002, 12.238], [-6.723, 1.794, 12.372], [-6.184, -0.443, 12.958], [-6.19, -4.841, 12.903], [-6.166, 3.953, 12.888], [-10.757, -2.671, 13.092], [-4.584, 1.742, 13.186], [-4.639, -2.663, 13.131], [-8.463, -1.742, 13.752], [-8.304, -6.1, 13.497], [-2.155, -1.694, 13.807], [-4.17, -4.809, 13.92], [-10.215, -4.773, 13.766], [-4.064, -0.475, 13.847], [-7.792, -3.994, 14.274], [-1.647, 0.498, 14.186], [-7.806, 0.422, 14.326], [-12.269, -2.335, 15.11], [-9.614, -3.196, 15.864], [-12.099, 0.016, 15.921], [-15.189, -4.527, 16.245], [-12.071, -5.097, 15.577], [-15.263, -1.731, 15.718], [-16.329, -6.924, 15.64], [-13.875, -7.138, 16.501], [-17.69, -3.483, 15.592], [-15.441, -9.415, 16.234], [-12.893, -10.486, 15.554], [-13.357, -3.291, 17.895], [-10.596, -4.243, 18.206], [-14.01, -0.568, 18.129], [-15.624, -5.432, 18.467], [-12.711, -5.971, 18.342], [-10.044, -7.014, 18.12], [-17.903, -7.348, 18.175], [-15.26, -8.21, 18.495], [-12.3, -8.97, 18.106], [-11.127, -1.528, 18.133], [-14.456, -10.951, 18.205], [-11.863, -2.967, 20.593], [-9.05, -3.763, 20.593], [-12.426, -0.183, 20.593], [-14.113, -4.956, 20.593], [-11.301, -5.752, 20.593], [-14.676, -2.172, 20.593], [-16.364, -6.945, 20.593], [-13.551, -7.741, 20.593], [-16.926, -4.16, 20.593], [-15.801, -9.73, 20.593], [-12.988, -10.525, 20.593], [-13.551, -3.365, 22.906], [-10.738, -4.16, 22.906], [-14.113, -0.58, 22.906], [-15.801, -5.354, 22.906], [-12.988, -6.149, 22.906], [-10.176, -6.945, 22.906], [-18.051, -7.343, 22.906], [-15.238, -8.138, 22.906], [-12.426, -8.934, 22.906], [-11.301, -1.376, 22.906], [-14.676, -10.923, 22.906]]}, "structure_relaxed_by_DFT": {"cell_angstrom": [[-6.188, 4.376, 0.0], [-6.188, -8.751, 0.0], [0.0, 0.0, 28.406]], "elements": ["Si", "Si", "Si", "Co", "Co", "Co", "Si", "Si", "Si", "Co", "Co", "Co", "Co", "Co", "Co", "Co", "Co", "Co", "Si", "Si", "Si", "Si", "Si", "Si", "Si", "Si", "Si", "Co", "Co", "Co", "Si", "Si", "Si", "Co", "Co", "Co", "Co", "Co", "Co", "Co", "Co", "Co", "Si", "Si", "Si", "Si", "Si", "Si", "Si", "Si", "Si", "Co", "Co", "Co", "Si", "Si", "Si", "Co", "Co", "Co", "Co", "Co", "Co", "Co", "Co", "Co", "Si", "Si", "Si", "Si", "Si", "Si", "Ti", "Ti", "Ti", "Ti", "Ti", "Ti", "Ti", "Ti", "Ti", "Ti", "Ti", "Ti", "Ti", "Ti", "Ti", "Ti", "Ti", "Ti", "Ti", "Ti", "Ti", "Ti", "Ti", "Ti", "Ti", "Ti", "Ti", "Ti", "Ti", "Ti", "Ti", "Ti", "Ti", "Ti", "Ti", "Ti", "Ti", "Ti", "Ti", "Ti", "Ti", "Ti", "Ti", "Ti"], "positions_angstrom": [[-9.147, -1.719, 5.5], [-9.147, -6.095, 5.5], [-2.959, -1.719, 5.5], [-8.607, -3.887, 6.094], [-2.418, 0.489, 6.094], [-8.607, 0.489, 6.094], [-6.723, -2.634, 6.042], [-6.723, -7.01, 6.042], [-6.723, 1.741, 6.042], [-6.255, -0.49, 6.728], [-6.255, -4.866, 6.728], [-6.255, 3.885, 6.728], [-10.795, -2.628, 6.892], [-4.607, 1.748, 6.892], [-4.607, -2.628, 6.892], [-8.393, -1.712, 7.656], [-8.393, -6.088, 7.656], [-2.205, -1.712, 7.656], [-4.101, -4.767, 7.426], [-10.289, -4.767, 7.426], [-4.101, -0.392, 7.426], [-7.729, -3.953, 8.167], [-1.541, 0.422, 8.167], [-7.729, 0.422, 8.167], [-6.16, -1.776, 8.536], [-6.16, -6.151, 8.536], [-6.16, 2.6, 8.536], [-11.71, -3.904, 9.136], [-5.522, 0.472, 9.136], [-5.522, -3.904, 9.136], [-9.87, -2.592, 9.112], [-3.682, 1.784, 9.112], [-3.682, -2.592, 9.112], [-9.282, -0.456, 9.768], [-9.282, -4.831, 9.768], [-3.094, -0.456, 9.768], [-7.723, -2.625, 10.032], [-7.721, -7.019, 10.029], [-7.729, 1.736, 10.048], [-5.282, -6.094, 10.666], [-5.31, 2.656, 10.706], [-5.303, -1.7, 10.685], [-7.151, -0.384, 10.692], [-7.144, -4.78, 10.657], [-0.968, -0.415, 10.662], [-10.825, -3.968, 11.247], [-4.657, 0.426, 11.293], [-4.649, -3.955, 11.264], [-9.281, -1.752, 11.615], [-9.318, -6.16, 11.585], [-3.105, -1.77, 11.663], [-8.61, -3.896, 12.128], [-2.46, 0.457, 12.123], [-8.623, 0.485, 12.204], [-6.748, -2.565, 12.296], [-6.682, -6.998, 12.233], [-6.716, 1.806, 12.378], [-6.179, -0.44, 12.95], [-6.186, -4.829, 12.882], [-6.179, 3.98, 12.939], [-10.751, -2.705, 13.111], [-4.577, 1.734, 13.212], [-4.641, -2.678, 13.138], [-8.471, -1.732, 13.741], [-8.259, -6.055, 13.541], [-2.162, -1.688, 13.81], [-4.198, -4.857, 13.898], [-10.222, -4.799, 13.795], [-4.09, -0.49, 13.853], [-7.777, -3.931, 14.238], [-1.739, 0.523, 14.214], [-7.806, 0.421, 14.308], [-12.22, -2.447, 15.078], [-9.57, -3.226, 15.842], [-12.166, -0.086, 15.919], [-15.231, -4.602, 16.246], [-12.145, -5.184, 15.56], [-15.266, -1.799, 15.742], [-16.307, -7.036, 15.502], [-13.927, -7.22, 16.51], [-17.711, -3.498, 15.601], [-15.439, -9.488, 16.181], [-12.829, -10.535, 15.452], [-13.356, -3.362, 17.936], [-10.596, -4.295, 18.165], [-14.026, -0.659, 18.129], [-15.645, -5.469, 18.444], [-12.709, -6.058, 18.307], [-9.999, -7.034, 18.141], [-17.855, -7.346, 18.094], [-15.268, -8.242, 18.468], [-12.346, -9.01, 18.127], [-11.11, -1.562, 18.128], [-14.426, -11.014, 18.17], [-11.882, -2.959, 20.553], [-9.069, -3.754, 20.553], [-12.444, -0.174, 20.553], [-14.132, -4.948, 20.553], [-11.319, -5.743, 20.553], [-14.694, -2.163, 20.553], [-16.382, -6.936, 20.553], [-13.569, -7.732, 20.553], [-16.945, -4.152, 20.553], [-15.82, -9.721, 20.553], [-13.007, -10.517, 20.553], [-13.569, -3.356, 22.866], [-10.756, -4.152, 22.866], [-14.132, -0.572, 22.866], [-15.82, -5.345, 22.866], [-13.007, -6.141, 22.866], [-10.194, -6.936, 22.866], [-18.07, -7.334, 22.866], [-15.257, -8.13, 22.866], [-12.444, -8.925, 22.866], [-11.319, -1.367, 22.866], [-14.694, -10.914, 22.866]]}, "notes_on_the_results": {"warnings": ["The first layer's atoms have moved sideways against one another by 0.5 Å in rms, so that layer has turned or rearranged under the rest of the film, and the results are for that structure. In PET-MAD this placing takes 3.89 J/m² to part, against a median of 3.87 for all 16.", "By PET-MAD's energies of known phases, these two would react, by 0.43 eV an atom. This is their contact before any new phase has grown."]}, "run_times": ["search of a film's placings with PET-MAD (116 atoms): 129 s on 16 vCPUs (AMD EPYC).", "r²SCAN+rVV10 relaxation of a slab, 5 runs (44 to 116 atoms): 57 to 918 s each on 16 vCPUs (AMD EPYC, Intel Xeon)."]}